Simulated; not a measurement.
{"formula": "Ba2CaWO6", "space_group": "I4/m", "property": "point defect", "of": {"defect": "interstitial H"}, "method": {"name": "HSE06 supercell at one k-point, with the atoms held where r²SCAN left them after a search in PBEsol, and corrected for its size", "program": "VASP 6.6.1, with our DFT code for the band gap and the permittivities, and pydefect 0.10.1 for the correction", "known_error": "This sort of defect wasn't checked systematically, but donors' levels deeper than 0.1 eV were 0.3 eV from measured ones on average, and anion vacancies' 0.5 eV."}, "notes": ["Charges from +1 to −1 were calculated, in a supercell of 60 atoms whose images lie 10.3 Å apart. There, at one mean-value k-point, away from Γ, VASP relaxed eleven defect structures with PBEsol, and then, with r²SCAN, the best at each charge that the defect held. A relaxation stops, often at its first step in the second functional, once it is predicted to gain under 4 meV more in the first or 8 meV in the second, and that gain is counted. One that runs out of steps may have up to 50 meV left. The size correction (after Kumagai and Oba) uses a static permittivity of 24 to 27 by axis.", "Only its likeliest places were calculated, so a lower one may have been missed. Only the nearest neighbours are listed, so longer bonds may be left out.", "In such a compound of W, HSE06's gap may be too wide as well as too narrow, and the levels' depths err with it.", "The remaining notes are on the crystal's structure and ground state.", "In a wide-gap oxide of Ti, V, Nb, Ta, Mo or W, the gap in r²SCAN is typically 0 to 15% below the measured edge of absorption, by our tests."], "caution": "Some of these results are doubtful; see the notes after them.", "values": {"host_band_gap_eV": 4.33, "stable_charges": null, "transition_levels": [{"charges": "+1/0", "above_valence_band_eV": null, "below_conduction_band_eV": null}, {"charges": "0/-1", "above_valence_band_eV": null, "below_conduction_band_eV": null}]}, "structure": {"cell": {"a": 5.928, "c": 8.44}, "sites": [["Ba", "4d", 0, 0.5, 0.25], ["Ca", "2a", 0, 0, 0], ["W", "2b", 0, 0, 0.5], ["O", "4e", 0, 0, 0.2716], ["O", "8h", 0.2442, 0.2998, 0]], "relaxed_in": "r²SCAN", "starting_structure": "a measured one from the Crystallography Open Database"}, "ground_state": {"method": "r²SCAN", "program": "our DFT code", "energy_above_hull_meV_per_atom": 0, "magnetic_order": "none"}, "notes_on_the_results": {"notes": ["VASP then ran HSE06 on three of the defect's structures and on the perfect cell, with the atoms held. Those are the states that were stable in r²SCAN or might become so, and the hybrid hasn't tested any other charge. The valence-band top is the perfect cell's highest level, moved by r²SCAN's step from its k-point to the true top, and the gap of 4.3 eV is HSE06's by our DFT code. These values leave out spin–orbit coupling, which narrows the ground state's gap by 0.02 eV.", "As the Fermi level rises through the gap, the defect's charge seems to go from +1 to 0, then −1. (+1/0) isn't settled: at a charge of 0, the study in r²SCAN, with self-interaction taken out, traps its electron, and the hybrid binds it less than that study does, and by under 0.6 eV if at all, on a structure from that study. Whatever that state's energy, the charges +1 and −1 cross 4.17 eV above the valence-band top and 0.16 eV below the conduction-band bottom, so the donor level is at least that deep. (0/−1) isn't settled: at a charge of 0, the study in r²SCAN, with self-interaction taken out, traps its electron, and the hybrid binds it less than that study does, and by under 0.6 eV if at all, on a structure from that study. The charge of −1 may not be stable at all, since the state at a charge of 0 may lie lower.", "Counting from the valence-band top, the study from r²SCAN's energies, in the same gap, has (+1/0) at 3.72 eV. That study's energy at a charge of 0 isn't plain r²SCAN's, whose self-interaction tends to spread a carrier. The trapped electron's energy is taken from its orbital, as calculated in the same structure without that carrier.", "At a charge of +1, it has 1 O at 0.98 Å. At a charge of −1, it has 1 W at 1.73 Å, 2 O at 2.06 Å and 2 Ba at 2.49 Å, and 2 O atoms have moved 0.6 to 0.7 Å away from it.", "With self-interaction taken out, the study in r²SCAN traps an electron 0.60 eV from the conduction-band bottom, at a charge of 0. Methods can differ by half an eV or more on such a carrier, even on one structure.", "These further numbers aren't settled. A state at a charge of 0 isn't counted, since a carrier is bound less than in r²SCAN with its self-interaction taken out. If it is counted, then by HSE06's own states, at +1, 0 and −1, (+1/0) lies 0.24 eV below the conduction-band bottom, and (0/−1) lies 0.07 eV below the conduction-band bottom.", "No starting structure put a second electron into the first one's distortion, so a state with two may lie lower than any here, which would deepen its level or add one."]}, "run_times": {"this_property": ["Our DFT code, HSE06 single point with band energies (10 atoms, 4×4×4 k-mesh, bands at 1 k-point): 28 s on 16 vCPUs (AMD EPYC).", "Our DFT code, r²SCAN single point with band energies (10 atoms, 5×5×5 k-mesh, bands at 4 k-points): 5 s on 4 vCPUs (AMD EPYC).", "Our DFT code, r²SCAN DFPT Γ-point phonons, permittivity and Born charges with their ground state (10 atoms, 4×4×4 k-mesh, further k-points of its own for the field's response): 15 s on 16 vCPUs (AMD EPYC).", "pydefect, finite-size charge corrections, 17 runs: 2 to 3 s each on 4 vCPUs (AMD EPYC), summing to 38 s.", "Its runs, timed or not, include those on the perfect crystal, and the semilocal search for the defect's structures."]}}